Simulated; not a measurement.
{"formula": "Cu4NiSi2S7", "space_group": "P1", "property": "surface energy and band edges", "of": {"face": "(-1 1 1)", "terminations": ["Si, with S at 0.17 Å beneath it as cut", "S, with Cu at 0.16 Å and S at 0.58 Å beneath it as cut"]}, "method": {"name": "r²SCAN on a slab, with HSE06 for the band edges that are marked so", "program": "dft", "known_error": "Magnets with a gap are untested, and on ten faces of other crystals ionisation energies were on average 0.8 eV too low in r²SCAN and 0.4 eV off in HSE06, and up to 1.7 and 1.1 too low."}, "notes": ["Those differ slightly, which adds to the error of any difference between the runs, and can by itself fail a check.", "The slab was started in the crystal's magnetic order, and no other was tried at the face.", "The band edges given are the crystal's own.", "Broken Si–S bonds may be left dangling, and a face that rebonds can have a far lower energy and other band edges.", "The surface stress is rough: in our test on one face of a metal, it went from 0.8 to 1.9 N/m with the mesh and the thickness.", "The moments are sizes, for each element's outermost atoms, however deep those lie. Each is within a sphere whose radius is about 0.4 of its atom's shortest bond, so a change in that bond at the face changes the value by that alone.", "The cut breaks 8.3 Cu–S (2.29 to 2.34 Å), 1.7 Ni–S (2.25 Å) and 1.7 Si–S (2.14 Å) bonds per nm², for the two new faces together.", "The slab's two sides differ, so its energy and stress are their means, and any pair of numbers is in the order of the terminations.", "The slab's atoms weren't shaken in DFT, so any distortion that orders the orbitals at the face may have been missed. In our tests with a U on six faces whose ions have a choice of orbitals, shaking lowered two surface energies, by 12 and 23%.", "The slab is bare and stoichiometric. A learned potential (PET-OMat) chose its cut and starting positions, from which r²SCAN relaxed it, with its middle held. A reconstruction may have been missed.", "The remaining notes are on the crystal's structure and ground state.", "r²SCAN can choose the wrong magnetic order, or give one to a crystal that really has none."], "caution": "Some of these results are doubtful; see the notes after them.", "values": {"mean_surface_energy_J_per_m2": 0.59, "ionisation_energy_eV": [4.59, 5.76], "electron_affinity_eV": [4.38, 5.55], "ionisation_energy_hse06_eV": [4.82, 6.94], "electron_affinity_hse06_eV": [3.32, 5.44], "work_function_eV": [4.56, 5.73], "mean_tensile_surface_stress_averaged_over_directions_N_per_m": 0.2, "outer_atoms_move_out_from_slab_middle_A": [{"Si": -0.89}, {"S": 0.16}], "moment_within_spheres_of_topmost_atoms_μB": [{"Ni": 0.75}, {"Ni": 1.21}], "their_moment_within_spheres_in_the_crystal_μB": [{"Ni": 1.25}, {"Ni": 1.25}]}, "structure": {"cell": {"a": 5.259, "b": 6.297, "c": 8.149, "alpha": 97.34, "beta": 91.12, "gamma": 114.22}, "sites": [["Cu", "1a", 0, 0, 0], ["Cu", "1a", 0.13, 0.2935, 0.4271], ["Cu", "1a", 0.4179, 0.8525, 0.2955], ["Cu", "1a", 0.5774, 0.1567, 0.7214], ["Ni", "1a", 0.3073, 0.6054, 0.8704], ["Si", "1a", 0.7184, 0.4239, 0.1436], ["Si", "1a", 0.8825, 0.7225, 0.5755], ["S", "1a", 0.0859, 0.7016, 0.0808], ["S", "1a", 0.2361, 0.0014, 0.507], ["S", "1a", 0.4003, 0.3008, 0.9424], ["S", "1a", 0.5589, 0.5693, 0.3618], ["S", "1a", 0.6937, 0.8561, 0.7685], ["S", "1a", 0.8019, 0.1437, 0.2093], ["S", "1a", 0.9748, 0.4462, 0.6494]], "relaxed_in": "r²SCAN", "starting_structure": "a measured one from the Crystallography Open Database", "slab": {"atoms": 84, "thickness_A": 24.1, "surface_cell": {"a": 6.34, "b": 9.61, "gamma": 83.7}}}, "ground_state": {"method": "r²SCAN", "program": "dft", "energy_above_hull_meV_per_atom": 4, "magnetic_order": "antiferromagnetic"}, "notes_on_the_results": {"notes": ["Relaxing moves Cu atoms by up to 1.0 Å, so the values are of a face that has rearranged, and may no longer end as it was cut.", "The slab has no gap. That may be because its faces have states of their own or charge passes between them, but also because its d or f electrons have filled other orbitals than in the crystal, so all its values are doubtful.", "HSE06 was run on a mesh that is coarse for a slab with no gap, so its band edges are less sure.", "HSE06 changes the step in potential across the face by 0.5 eV, far more than usual, so its band edges are less sure.", "Another cut of this face gives 0.59 J/m², as the mean of its two sides.", "The remaining notes are on the crystal's structure and ground state.", "The crystal's relaxation began in space group C2 with 14 atoms in the primitive cell, and didn't keep that symmetry.", "The pattern of the opposed spins is in doubt, since the order that was lowest in rougher runs seems to lack a change of structure by which the ground state gained.", "Calculated moments can open a gap as narrow as this crystal's in one that is really a metal, as r²SCAN's do in TaSe₂, though a real gap may also be wider."]}, "run_times": {"this_property": ["The learned potential PET-OMat, first guess at the structure, which DFT may not use (28 atoms): 12 s on 4 vCPUs (AMD EPYC).", "The learned potential PET-OMat, screening and relaxations of candidate slabs, 7 runs: from 8 s (at most 96 atoms) to 4.1 min (at most 194 atoms, 8 faces) on 16 vCPUs, summing to 13 min.", "r²SCAN single point, 17 runs (spin-polarised): from 58 s (28 atoms, 75 k-points) to 12 min (168 atoms, 6 k-points, cell with vacuum) on 16 vCPUs (AMD EPYC), summing to 87 min.", "r²SCAN single point, 15 runs (spin-polarised): from 8.7 min (84 atoms, 54 k-points, cell with vacuum) to 54 min (168 atoms, 25 k-points, cell with vacuum) on 32 vCPUs, summing to 5.7 h.", "r²SCAN relaxation in a fixed cell, 9 runs (spin-polarised, cell with vacuum): from 3.3 min (56 atoms, 12 k-points, 7 steps) to 17 min (84 atoms, 24 k-points, 8 steps) on 16 vCPUs, summing to 85 min.", "r²SCAN relaxation in a fixed cell, 6 runs (spin-polarised, cell with vacuum): from 6.5 min (112 atoms, 12 k-points, 5 steps) to 16 min (168 atoms, 9 k-points, 8 steps) on 32 vCPUs (AMD EPYC), summing to 66 min.", "HSE06 single point with band energies (28 atoms, 24 k-points, bands at 2 k-points, spin-polarised): 2.1 min on 32 vCPUs (AMD EPYC).", "r²SCAN single point with band energies, 2 runs (28 atoms, bands at 1 k-point, spin-polarised): 27 s (24 k-points) and 48 s (45 k-points) on 16 vCPUs (AMD EPYC).", "r²SCAN single point with band energies (168 atoms, 24 k-points, bands at 14 k-points, spin-polarised, cell with vacuum): 39 min on 32 vCPUs (Intel Xeon).", "HSE06 single point, 2 runs (56 atoms, 12 k-points, spin-polarised, cell with vacuum): 4.0 to 6.8 h each on 32 vCPUs.", "r²SCAN single point, 3 runs (spin-polarised, cell with vacuum): from 49 min (84 atoms, 54 k-points) to 5.0 h (168 atoms, 24 k-points) on 32 vCPUs, summing to 6.8 h.", "HSE06 single point, with its SCF unconverged, 3 runs (112 atoms, spin-polarised, cell with vacuum): from 65 min (4 k-points) to 2.0 h (6 k-points) on 32 vCPUs (Intel Xeon), summing to 4.8 h.", "HSE06 single point, out of memory, 3 runs (112 atoms, spin-polarised, cell with vacuum): from 24 s (4 k-points) to 82 s (6 k-points) on 16 vCPUs (AMD EPYC), summing to 2.3 min.", "Together these used 1005 vCPU-hours.", "These runs were for 7 cuts of its faces together."]}}